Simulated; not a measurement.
{"material": "amorphous Ti₇₉Ta₂₁ oxide", "nominal_atomic_percent": {"O": 67.79, "Ta": 6.76, "Ti": 25.44}, "how_its_cells_were_made": "The learned potential PET-MAD-S 1.6 cooled 6 melts of about 99 atoms (starting temperature 2800 to 3300 K) at 61 to 73 K/ps, with its pressure corrected to DFT's, to 45% of their starting temperature, and then to 300 K in a few ps. VASP, in r²SCAN+rVV10 without spin, then relaxed each glass's atoms and volume at 0 K. Springs kept the hot anions from pairing. So fast a quench leaves more disorder than a real glass has, and the composition may really crystallise or unmix.", "cell": "Number 1 of 6. One cell's values scatter about the glass's.", "atoms_in_the_cell": {"O": 65, "Ta": 6, "Ti": 25}, "structure": {"method": "A learned potential's quench, last relaxed in r²SCAN+rVV10 by our DFT code.", "cubic_cell_side_angstrom": 10.335, "positions_angstrom": {"O": [[10.26, 5.4, 10.28], [3.24, 3.31, 8.6], [5.56, 4.63, 9.57], [2.98, 0.04, 5.54], [8.58, 6.6, 5.72], [6.72, 8.17, 7.95], [5.24, 5.74, 7.25], [2.03, 4.57, 0.79], [2.8, 10.01, 9.27], [3.7, 6.69, 0.12], [7.01, 2.31, 1.67], [8.06, 4.23, 3.57], [5.23, 3.24, 6.9], [5.18, 9.47, 3.3], [3.06, 9.36, 1.86], [0.11, 4.28, 5.84], [9.54, 10.3, 8.17], [5.33, 6.69, 2.42], [4.71, 4.07, 1.44], [6.53, 6.91, 10.23], [5.17, 9.63, 6.44], [3.76, 7.92, 7.48], [2.43, 3.4, 6.12], [0.86, 7.98, 4.86], [5.45, 4.79, 4.48], [3.09, 4.98, 3.31], [9.2, 6.99, 1.35], [7.23, 8.9, 1.48], [1.61, 7.83, 9.22], [1.93, 2.25, 0.52], [4.22, 1.06, 7.82], [0.56, 3.79, 8.5], [1.7, 10.1, 3.59], [9.04, 0.53, 1.92], [1.46, 1.28, 8.2], [7.27, 0.26, 9.62], [1.57, 3.13, 3.45], [7.7, 9.05, 4.21], [3.19, 7.71, 3.9], [1.57, 9.09, 7.11], [2.7, 5.85, 5.85], [0.32, 5.58, 3.49], [0.54, 1.31, 5.66], [7.72, 4.97, 0.92], [8.63, 8.23, 9.78], [9.52, 9.57, 5.64], [9.8, 3.48, 1.8], [5.81, 7.2, 4.97], [7.57, 4.41, 6.26], [6.99, 2.82, 8.93], [8.45, 1.72, 4.29], [9.47, 2.15, 9.96], [4.66, 1.71, 0.01], [3.66, 1.7, 2.51], [2.53, 5.66, 8.35], [0.18, 6.6, 7.39], [0.38, 9.69, 0.27], [7.93, 6.69, 3.39], [10.05, 8.57, 2.89], [8.16, 5.36, 8.44], [4.98, 1.37, 4.67], [1.64, 7.28, 1.38], [7.29, 1.0, 6.81], [9.27, 2.38, 7.2], [4.94, 9.0, 10.17]], "Ta": [[5.96, 2.96, 0.27], [9.21, 9.05, 1.23], [5.5, 1.35, 6.42], [2.87, 3.41, 2.07], [9.1, 5.29, 2.35], [3.7, 0.2, 3.6]], "Ti": [[3.45, 9.76, 7.28], [5.2, 5.91, 0.64], [1.09, 9.83, 5.37], [3.03, 1.73, 9.35], [4.35, 6.24, 3.93], [6.72, 8.87, 9.72], [1.65, 6.21, 10.21], [8.61, 2.14, 2.51], [0.86, 2.7, 7.05], [7.12, 5.37, 4.7], [9.31, 5.34, 6.88], [0.79, 9.8, 8.82], [8.42, 1.41, 8.72], [1.93, 7.01, 7.23], [6.49, 4.42, 7.82], [1.73, 8.23, 2.97], [8.34, 6.32, 10.07], [0.41, 3.44, 10.3], [3.56, 4.49, 7.19], [6.54, 8.28, 3.11], [9.2, 8.0, 4.57], [5.5, 7.71, 6.79], [8.98, 1.05, 5.82], [3.23, 8.63, 0.2], [1.53, 4.59, 4.57]]}}, "density": {"method": "The volume that VASP's r²SCAN+rVV10 gave after the learned potential's quench.", "known_error": "It was 4% from the measured density (root mean square) in 45 oxide glasses and dense films.", "g_per_cm3": 5.0}, "thermal_conductivity": {"method": "Calculated by the harmonic theory of Allen and Feldman, in r²SCAN+rVV10 without spin, by our plane-wave PAW DFT code. That relaxed the cell's atoms again at its volume, to 0.003 eV/Å, and found its force constants by perturbation theory, at 500 eV and Γ. They were interpolated to 4×4×4 wavevectors, with the long-ranged forces of the Born charges. A mode's diffusivity sums its couplings to the others by the heat flux, and we gave that sum's delta function a Gaussian's standard deviation of 1.3 meV, which is four spacings of the lower half of the modes. The modes have Bose–Einstein statistics, and the structure is frozen at every temperature. Anharmonicity, the long free paths of sound waves, any electrons' heat and a film's interfaces are left out.", "known_error": "It usually reads low, and it failed its check on films. For about 55 bulk oxide glasses at room temperature, it gave a median 0.8 of the measured value, and 0.65 to 1.1 for eight in ten. About a quarter of those were measured as diffusivities, which we multiplied by our own heat capacities. For 19 oxide and nitride films the median was 0.8 too, but that range was 0.5 to 1.6, and it predicted the changes between one laboratory's films no better than assuming none. In–Zn and In–Ga–Zn oxides read 0.45 to 0.75, and no oxide of Hf or Zr could be checked. Other temperatures are nearly unchecked, and the cold values can be much lower still, as Si₃N₄'s was at 100 K.", "at_300_k_w_per_m_k": 1.02, "along_x_y_and_z_at_300_k_w_per_m_k": [1.06, 0.988, 1.03], "by_temperature_w_per_m_k": {"100 K": 0.439, "150 K": 0.652, "200 K": 0.815, "250 K": 0.936, "300 K": 1.02, "400 K": 1.14, "500 K": 1.21, "600 K": 1.25}}, "dielectric_response": {"method": "Perturbation theory in r²SCAN+rVV10 by our DFT code, on a shifted 2×2×2 mesh, with the ions' part from the harmonic modes at Γ. One soft mode can dominate that part in a cell.", "known_error": "These weren't themselves checked against measurements. In 356 oxide cells both constants were a median 2% above those of a method in VASP, whose static constant erred by about 25% against measured oxides. That one was 1.6 to 1.8 times too high for five of nine films with much La or Zr, and only 0.4 to 0.6 of the four highest measured constants, those of Nb₂O₅, SrTa₂O₆, LaLuO₃ and a bismuth borate.", "electronic_dielectric_constant": 5.52, "static_dielectric_constant": 32.3, "mean_born_charges_e": {"O": -2.67, "Ta": 6.55, "Ti": 5.38}}, "run_times": ["r²SCAN+rVV10 relaxation, perturbation theory with a field and Allen–Feldman sums in our DFT code (96 atoms): 458 s on 16 vCPUs (AMD EPYC)."]}